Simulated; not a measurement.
{"formula": "NiMn2O6", "space_group": "C2/m", "property": "relaxed structure and formation energy", "method": {"name": "r²SCAN+U+rVV10 (U = 2.4 eV on Ni and 1.7 eV on Mn)", "program": "dft", "known_error": "On oxides and halides with a U in our tests, it missed measured formation enthalpies by 0.03 eV per atom and volumes by 2% on average. Its competing phases and elements may have used any of our builds. Put on one zero, their energies agreed within 0.13 meV per atom in nine of ten, but about one magnetic run in fifty ended in another state."}, "notes": ["A learned potential took the relaxation's first steps, and DFT finished it. No distortion of lower symmetry was looked for, except any that an order of spins or orbitals brings, so the crystal may be unstable against one.", "The hull is built from a list of measured and predicted phases of these elements, in the same method. Most of those were relaxed by a learned potential and then loosely by DFT, which in a few left the potential's cell as it was.", "The energies of the metals with a U, and of O₂, F₂ and Cl₂, each have a shift that is fitted to measured formation enthalpies.", "A label such as Ni1 counts that element's sites, in the structure's order.", "The formation energy is relative to Ni's fitted energy, Mn's fitted energy and O₂'s fitted energy.", "In our tests on oxides, the gap in r²SCAN with a U missed measured ones by 0.5 eV on average, and was about as often too wide as too narrow.", "r²SCAN+U+rVV10 can choose the wrong magnetic order, or give one to a crystal that really has none."], "caution": "Some of these results are doubtful; see the notes after them.", "structure": {"cell": {"a": 4.906, "b": 8.498, "c": 8.946, "beta": 100.5}, "sites": [["Ni", "2a", 0, 0, 0], ["Ni", "2d", 0, 0.5, 0.5], ["Mn", "4g", 0, 0.3334, 0], ["Mn", "4h", 0, 0.1666, 0.5], ["O", "4i", 0.1355, 0, 0.3925], ["O", "4i", 0.2925, 0, 0.8923], ["O", "8j", 0.1285, 0.3357, 0.3922], ["O", "8j", 0.1999, 0.1644, 0.1077]], "relaxed_in": "r²SCAN+U+rVV10 (U = 2.4 eV on Ni and 1.7 eV on Mn)", "before_relaxation": {"source": "a calculated one from the Alexandria database", "space_group": "Cmce", "cell": {"a": 8.679, "b": 5.006, "c": 9.947}, "sites": [["Ni", "4a", 0, 0, 0], ["Mn", "8d", 0.3334, 0, 0], ["O", "8f", 0, 0.1724, 0.4039], ["O", "16g", 0.1638, 0.1637, 0.0963]]}}, "values": {"formation_energy_eV_per_atom": -1.391, "energy_above_hull_meV_per_atom": 146, "band_gap_eV": 1.5, "gap_is_direct": false, "least_direct_gap_eV": 1.7, "density_g_per_cm3": 4.79, "volume_Å3_per_atom": 10.19, "magnetic_order": "ferromagnetic", "kind_of_order_is_decided_in_this_method": false, "net_moment_μB_per_formula_unit": 6.0, "dimensions_of_bonding": 2, "is_polar": false, "nearest_neighbours_Å": {"Ni–O": 1.87, "Mn–O": 1.9}, "neighbours": {"Ni1 and Ni2": "6 O at 1.87 Å [NiO₆ octahedron, angles 83 to 97°]", "Mn1 and Mn2": "6 O at 1.90 Å [MnO₆ octahedron, angles 82 to 97°]", "O1, O2, O3 and O4": "1 Ni at 1.87 Å and 2 Mn at 1.90 Å"}, "shortest_distances_of_other_pairs_Å": {"Mn–Mn": 2.83, "Ni–Mn": 2.83}, "lowest_mixture_of_other_formulas": [{"formula": "NiMnO3", "space_group": "R-3", "share_of_atoms": 0.556, "formation_energy_eV_per_atom": -1.657, "structure_is_from": "the Materials Project"}, {"formula": "MnO2", "space_group": "P4_2/mnm", "share_of_atoms": 0.333, "formation_energy_eV_per_atom": -1.849, "structure_is_from": "the Materials Project"}, {"formula": "O2", "share_of_atoms": 0.111}], "energy_above_that_mixture_meV_per_atom": 146}, "notes_on_the_results": {"notes": ["Opposed spins lay about as low or lower in the rougher runs, and that order may not have been relaxed in the structure by which parallel spins then gained, so the kind of order isn't decided.", "The crystal's relaxation began in space group Cmce with 18 atoms in the primitive cell, and didn't keep that symmetry.", "Through its 6 O, each Ni shares edges with 6 Mn. Through its 6 O, each Mn shares edges with 3 Ni and 3 Mn.", "The strongest bonds, judged by their lengths, form layers, and the shortest contact between those is O–O at 2.97 Å.", "Another structure of this formula, one built by analogy with a form of NiV₂O₆, in space group P-1, lies 25 meV per atom below the crystal. That structure has a formation energy of −1.416 eV per atom and 8.9 Å³ per atom, and is listed with 27 atoms in its primitive cell. On its own mesh of k-points, that structure's gap is 0.8 eV in r²SCAN+U+rVV10 (a full calculation may find another magnetic order, and a gap that differs by about 1 eV).", "Occupations of the d shells' natural orbitals, out of 1 for each spin, with U = 1.7 eV on Mn and 2.4 eV on Ni: Ni1, majority 1.00 × 2, 0.99, 0.58 × 2 and minority 1.00 × 3, 0.48 × 2; Ni2, majority 1.00 × 2, 0.99, 0.58 × 2 and minority 1.00 × 3, 0.48 × 2; Mn1, majority 0.99 × 3, 0.51 × 2 and minority 0.33 × 2, 0.11 × 3; Mn2, majority 0.99 × 3, 0.51 × 2 and minority 0.33 × 2, 0.11 × 3.", "The band gap is indirect, from a point near k = (0.21, 0.46, −0.23) to a point near k = (0.26, 1, −0.07). Both edges of the gap belong to the majority spin. The least direct gap within one spin lies at a point near k = (0.18, 0.82, −0.09). Here k is in the reciprocal axes of the conventional cell."]}, "run_times": {"relaxation_and_ground_state": ["The learned potential PET-OMat, first guess at the structure, which DFT may not use (18 atoms): 13 s on 4 vCPUs (AMD EPYC).", "r²SCAN+U+rVV10 single point, 8 runs (18 atoms, 48 k-points): from 12 s (light settings) to 27 s (spin-polarised) on 4 vCPUs (AMD EPYC), summing to 2.7 min.", "r²SCAN+U+rVV10 single point, 23 runs (spin-polarised): from 7 s (36 atoms, 24 k-points, light settings) to 44 s (36 atoms, 54 k-points, light settings) on 16 vCPUs (AMD EPYC), summing to 6.6 min.", "r²SCAN+U+rVV10 relaxation, 22 runs (spin-polarised): from 9 s (18 atoms, 48 k-points, 2 steps) to 2.8 min (36 atoms, 128 k-points, 2 steps) on 16 vCPUs (AMD EPYC), summing to 18 min.", "r²SCAN+U+rVV10 single point with band energies, 3 runs (18 atoms, 216 k-points, spin-polarised): from 21 s (bands at 30 k-points) to 33 s (bands at 121 k-points) on 16 vCPUs (AMD EPYC), summing to 77 s.", "Together these used 7.0 vCPU-hours."]}}